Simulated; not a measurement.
{"formula": "Ba4Ag2Au", "space_group": "C2/m", "property": "Bader charges", "method": {"name": "r²SCAN, with Bader's analysis of the density", "program": "our DFT code", "known_error": "In our tests on over 100 crystals, our DFT code's and VASP's mean charges of an element differed by 0.01 e in the median, and by about 0.3 e at most, in perchlorates, where our DFT code's match a calculation with all the electrons."}, "notes": ["A Bader charge is not an oxidation state: in a salt it's usually smaller, and in an alloy it also counts how the atoms share the space.", "Our own script averages the atoms' charges, and gives any maximum of the density on a bond between two like atoms of a non-metal or metalloid to those atoms.", "Electrons between the atoms, as in an electride, count as an atom's unless the density has a maximum there.", "The values leave out spin–orbit coupling."], "structure": {"cell": {"a": 17.19, "b": 4.904, "c": 7.108, "beta": 102.09}, "sites": [["Ba", "4i", 0.1576, 0, 0.8082], ["Ba", "4i", 0.4138, 0, 0.7235], ["Ag", "4i", 0.2371, 0, 0.3856], ["Au", "2a", 0, 0, 0]], "relaxed_in": "r²SCAN", "starting_structure": "a calculated one from the Alexandria database"}, "values": {"mean_charges_e": {"Ba": 0.95, "Ag": -1.1, "Au": -1.6}, "mean_basin_volumes_Å3": {"Ba": 40.9, "Ag": 40.2, "Au": 49.0}}, "ground_state": {"method": "r²SCAN", "program": "our DFT code", "energy_above_hull_meV_per_atom": 17, "magnetic_order": "none"}, "run_times": {"this_property": ["Our DFT code, r²SCAN single point with Bader charges (7 atoms, 336 k-points): 16 s on 16 vCPUs (AMD EPYC)."]}}